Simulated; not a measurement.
{"formula": "CaPtTeO6", "space_group": "P312", "property": "piezoelectric response", "method": {"name": "r²SCAN, from the Berry phases and stresses of strained cells, the Born charges and the vibrations at Γ, at 0 K", "program": "dft", "known_error": "In our tests of r²SCAN on three crystals like wurtzite, d₃₃ was 2 to 20% from the measured one, and a soft crystal's coefficients, or those whose electrons' and atoms' parts largely cancel, can be much further off."}, "notes": ["The coefficients are the independent ones of one domain, in Voigt's notation, with x along a and y in the plane of a and b. e is for a held strain, and d for a free crystal. Both change sign in the inverted crystal.", "The values leave out spin–orbit coupling.", "The remaining notes are on the crystal's structure and ground state.", "In our tests on compounds of Rh, Ir, Pd, Pt or Au with oxygen or a halogen, the gap in r²SCAN was typically 30 to 50% narrower than HSE06's, which may itself be too wide."], "values": {"largest_longitudinal_e_C_per_m2": 0.22, "largest_longitudinal_d_pC_per_N": 1.8, "largest_shear_d_pC_per_N": 3.7, "size_of_hydrostatic_d_pC_per_N": 0.0, "largest_longitudinal_g_mV_m_per_N": 19.9, "largest_thickness_coupling_k2_percent": 0.2, "largest_shear_thickness_coupling_k2_percent": 0.9, "largest_clamped_film_e31f_C_per_m2": 0.34, "largest_harvesting_figure_GPa": 1.3, "e_C_per_m2": {"e14": -0.04, "e22": -0.22}, "d_pC_per_N": {"d14": -1.4, "d22": -1.8}, "elastic_constants_GPa": {"C11": 259, "C12": 125, "C13": 67.4, "C33": 115, "C44": 49.9, "C15": -8.3}}, "structure": {"cell": {"a": 5.204, "c": 5.017}, "sites": [["Ca", "1a", 0, 0, 0], ["Pt", "1d", "1/3", "2/3", 0.5], ["Te", "1f", "2/3", "1/3", 0.5], ["O", "6l", 0.3677, 0.0099, 0.7133]], "relaxed_in": "r²SCAN", "starting_structure": "a calculated one, made by putting other elements into a structure from the Materials Project or the Crystallography Open Database and relaxing it with the learned potential PET-OMat"}, "ground_state": {"method": "r²SCAN", "program": "dft", "energy_above_hull_meV_per_atom": 0, "magnetic_order": "none"}, "notes_on_the_results": {"notes": ["The longitudinal e is largest in size along the lattice's [1 −1 0], at −0.22 C/m². Of that, +0.14 comes from the electrons with the atoms held, and −0.36 from the atoms' shifts, to which the vibration at 512 cm⁻¹ (89% O, by kinetic energy) gives −0.25.", "A plate's most nearly longitudinal thickness vibration has a coupling k² of up to 0.2%, with the plate's normal along the lattice's [1 −1 0]. Along it, the static permittivity with the cell held is 9.9, and the stiffness against stretching is 259 GPa. A shear thickness vibration's k² is up to 0.9%, with the normal along (x, y, z) = (−0.98, 0.00, 0.21). Its motion is along (x, y, z) = (0.00, 1.00, 0.00), with an e of 0.22 C/m² in size and a stiffness at zero field of 62.5 GPa. The static permittivity along that normal is 9.8.", "In a film that its substrate holds in the plane, the transverse coefficient e₃₁,f, which is the charge on its faces for a stretch in the plane, is up to 0.34 C/m² in size, with the film's normal along the lattice's [1 −1 0]. With that normal, e₃₁,f is +0.34 C/m² for a stretch along (x, y, z) = (0.49, 0.85, −0.17), against +0.05 for one across that. Of the +0.34, −0.29 comes from the electrons with the atoms held, and +0.63 from the atoms' shifts, to which the vibration at 512 cm⁻¹ (89% O, by kinetic energy) gives +0.44. The harvesting figure e₃₁,f²/ε is up to 1.3 GPa, with the normal along the lattice's [1 −1 0], where the film's relative permittivity is 10.0.", "In size, the largest longitudinal d is 1.8 pC/N, along the lattice's [1 −1 0]. The largest voltage coefficient g of a plate with electrodes on its faces, which is d over the free crystal's permittivity, both along its normal, is 19.9 mV m/N, along the lattice's [1 −1 0]. The largest shear coefficient of any cut is 3.7 pC/N in size, with the field along (x, y, z) = (−0.98, 0.00, 0.19), and the shear in a plane that contains the field. The crystal isn't polar, so an equal pressure on all sides gives no polarisation."]}, "run_times": {"this_property": ["r²SCAN DFPT Γ-point phonons, permittivity and Born charges with their ground state (9 atoms, 150 k-points, further k-points of its own for the field's response): 20 s on 16 vCPUs (AMD EPYC).", "r²SCAN single point with Berry-phase polarisation, 5 runs (9 atoms, 5×5×5 k-mesh): 8 to 12 s each on 4 vCPUs (AMD EPYC), summing to 52 s.", "Together these used 8.8 vCPU-minutes."]}}